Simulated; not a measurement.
{"formula": "CsCuAlF6", "space_group": "Pnma", "property": "magnetic ground state among collinear orders", "method": {"name": "r²SCAN", "program": "dft", "known_error": "On insulators without a U in our tests, it told rightly whether a magnet has a net moment or is an antiferromagnet in 124 of 135, missed measured ordered moments by 0.4 μB on average, and gave an order to 9 of 22 that really have none. Its competing phases and elements may have used one too. Put on one zero, their energies agreed within 0.13 meV per atom in nine of ten, but about one magnetic run in fifty ended in another state."}, "notes": ["The moments are spins alone, and a site's is that within a sphere whose radius is about 0.4 of its atom's shortest bond."], "caution": "Some of these results are doubtful; see the notes after them.", "values": {"magnetic_order": "antiferromagnetic", "kind_of_order_is_decided_in_this_method": true, "net_moment_μB_per_formula_unit": 0.0, "site_moments_μB": {"Cu": [0.78, -0.78]}, "list_of_orders": [{"order": "the ground state's order (spins opposed in all of the Cu–Cu pairs at 3.49 Å, none at 6.23 Å and all at 6.83 Å)", "energy_meV_per_magnetic_atom": -21}, {"order": "spins opposed in all of the Cu–Cu pairs at 3.49 Å, half at 6.23 Å and half at 6.83 Å", "energy_meV_per_magnetic_atom": -21}, {"order": "spins opposed in all of the Cu–Cu pairs at 3.49 Å, all at 6.23 Å and none at 6.83 Å", "energy_meV_per_magnetic_atom": -21}, {"order": "spins opposed in half of the Cu–Cu pairs at 3.49 Å, half at 6.23 Å and half at 6.83 Å", "energy_meV_per_magnetic_atom": -10.6}, {"order": "parallel spins", "energy_meV_per_magnetic_atom": 0}]}, "structure": {"cell": {"a": 6.987, "b": 7.144, "c": 10.174}, "sites": [["Cs", "4c", 0.0111, 0.25, 0.3711], ["Cu", "4c", 0.2212, 0.25, 0.7434], ["Al", "4a", 0, 0, 0], ["F", "4c", 0.0357, 0.25, 0.0379], ["F", "4c", 0.467, 0.25, 0.8214], ["F", "8d", 0.1504, 0.0204, 0.8578], ["F", "8d", 0.2065, 0.5529, 0.0976]], "relaxed_in": "r²SCAN", "starting_structure": "a calculated one from the Materials Project"}, "ground_state": {"method": "r²SCAN", "program": "dft", "energy_above_hull_meV_per_atom": 0}, "notes_on_the_results": {"notes": ["By their coarse meshes of k-points, the list's energies can be several meV off.", "Spins are opposed in all of the Cu–Cu pairs at 3.50 Å. The spins form alternating (100) layers, 3.5 Å apart.", "This is the lowest state found from 14 collinear starts. The list's distances and energies, per Cu, are from rougher runs with fewer k-points, on the structure relaxed from parallel spins. With the two compared states relaxed and with the full k-points, this state lies 22 meV per Cu below parallel spins. The list leaves out further states, from −10.6 up.", "Without a U, the gap in r²SCAN of a compound with moments on an open d shell can be several times too narrow."]}}